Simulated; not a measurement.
{"formula": "Sr3CoNbO7", "space_group": "Cm", "property": "band gap and magnetic moments under pressure", "method": {"name": "r²SCAN+U (U = 2.3 eV on Co), from cells of slightly less and more volume with the shape and atoms relaxed, at 0 K", "program": "dft", "known_error": "In our tests of r²SCAN on nine mostly stiff crystals without moments, the gap's dE/d ln V was on average 1.0 eV from the measured one and its dE/dP 7 meV per GPa, though a soft crystal's error per GPa can be many times that, and those tests say nothing of a magnet's slopes."}, "notes": ["The remaining notes are on the crystal's structure and ground state.", "In our tests on oxides, the gap in r²SCAN with a U missed measured ones by 0.5 eV on average, and was about as often too wide as too narrow.", "r²SCAN+U can choose the wrong magnetic order, or give one to a crystal that really has none."], "caution": "Some of these results are doubtful; see the notes after them.", "values": {"gap_slope_with_pressure_meV_per_GPa": null, "gap_slope_with_log_volume_eV": null, "least_direct_gap_slope_with_log_volume_eV": null, "log_moment_slope_with_log_volume": null, "hydrostatic_bulk_modulus_GPa": null}, "structure": {"cell": {"a": 21.385, "b": 3.964, "c": 3.911, "beta": 100.23}, "sites": [["Sr", "2a", 0, 0, 0], ["Sr", "2a", 0.1629, 0, 0.1705], ["Sr", "2a", 0.3724, 0, 0.3695], ["Co", "2a", 0.5757, 0, 0.5832], ["Nb", "2a", 0.7781, 0, 0.7784], ["O", "2a", 0.0841, 0, 0.5915], ["O", "2a", 0.2827, 0, 0.7807], ["O", "2a", 0.4837, 0, 0.467], ["O", "2a", 0.5863, 0, 0.0861], ["O", "2a", 0.6885, 0, 0.6875], ["O", "2a", 0.7834, 0, 0.2818], ["O", "2a", 0.876, 0, 0.8702]], "relaxed_in": "r²SCAN+U (U = 2.3 eV on Co)", "starting_structure": "a calculated one from the Materials Project"}, "ground_state": {"method": "r²SCAN+U", "program": "dft", "energy_above_hull_meV_per_atom": 48, "band_gap_eV": 0.47, "magnetic_order": "antiferromagnetic", "kind_of_order_is_decided_in_this_method": false}, "notes_on_the_results": {"notes": ["Under pressure the cell has a strain that costs next to nothing, so no slope is given.", "Its elastic constants didn't settle whether the structure is mechanically stable, and these results are for it with its symmetry kept.", "The remaining notes are on the crystal's structure and ground state.", "Another structure of this formula, one from the Materials Project in space group Aea2, lies 16 meV per atom below the crystal."]}, "run_times": {"this_property": ["r²SCAN+U relaxation in a fixed cell, 7 runs (24 atoms, 140 k-points, spin-polarised): from 2.1 min (1 step) to 21 min (9 steps) on 16 vCPUs (Intel Xeon), summing to 75 min."]}}